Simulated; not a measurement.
{"formula": "Nb2NiSe2S4", "space_group": "C2/m", "property": "Seebeck coefficient against doping and temperature", "of": {"carriers": "electrons"}, "method": {"name": "Boltzmann equation at a constant relaxation time, on r²SCAN's bands with spin–orbit coupling and without rVV10", "program": "The DFT code and BoltzTraP2 26.3.1", "known_error": "In our tests on six undoped semimetals at 300 K, it had the wrong sign in four, and missed the measured coefficients by 9 to 177 μV/K. In later tests with the DFT code on ScAs and WSi₂, whose bands overlap by over 1 eV, it had the right signs, and missed their small coefficients by up to 7 μV/K. Our only test on a doped crystal whose bands overlap by over 0.1 eV in r²SCAN was Cu₃SbSe₄, which is really a semiconductor, and there it missed measured coefficients by up to 340 μV/K. Our checks add no k-points between the lines that a note describes, so a value can occasionally be off by several times what they show, above all where many bands cross near an edge, as in a supercell."}, "notes": ["Each mass is that of one parabolic band with as many electrons and the same conductivity or Seebeck coefficient. Those are of the electrons alone, and count the undoped crystal's own among them.", "While one sign of carrier conducts, the coefficient depends on how the relaxation time changes with energy, and not on its length. The second set of values has scattering in proportion to the density of states, which in doped crystals missed measurements by more, nearly always falling short, and sometimes had the wrong sign. Among undoped semimetals it had the measured sign in CoSi, NbP, NbAs, TaAs and ScAs, but on r²SCAN's bands not in Fe₂VAl.", "Doping only moves the Fermi level in the static crystal's bands, which is crude at 10²¹ per cm³. Phonon drag and polarons are left out, and whether the crystal can be so doped or so heated isn't calculated."], "caution": "Some of these results are doubtful; see the notes after them.", "structure": {"cell": {"a": 12.18, "b": 3.317, "c": 9.865, "beta": 116.62}, "sites": [["Ni", "2a", 0, 0, 0], ["Nb", "4i", 0.3204, 0, 0.7107], ["Se", "4i", 0.0024, 0, 0.7663], ["S", "4i", 0.1997, 0, 0.116], ["S", "4i", 0.335, 0, 0.4555]], "relaxed_in": "r²SCAN+rVV10", "starting_structure": "a calculated one from the Open Quantum Materials Database"}, "values": {"net_doping_per_cm3": [1e+18, 1e+19, 1e+20, 1e+21], "seebeck_coefficient_microvolt_per_K": {"300 K": [-5, -4, -3, -1], "600 K": [-12, -12, -11, -2], "900 K": [-17, -16, -15, -5]}, "seebeck_coefficient_with_scattering_by_density_of_states_microvolt_per_K": {"300 K": [-17, -17, -15, -2], "600 K": [-23, -23, -21, -3], "900 K": [-19, -19, -18, -3]}, "seebeck_coefficient_by_axis_microvolt_per_K": {"best conducting": {"300 K": [-5, -4, -3, 0], "600 K": [-12, -12, -11, 0], "900 K": [-16, -16, -15, -3]}, "second": {"300 K": [-5, -5, -4, -6], "600 K": [-15, -15, -14, -12], "900 K": [-19, -19, -19, -18]}, "third": {"300 K": [7, 7, 4, -35], "600 K": [-12, -12, -16, -52], "900 K": [-29, -30, -33, -60]}}, "conductivity_over_relaxation_time_1e18_per_ohm_m_s": {"300 K": [95, 95, 95, 97], "600 K": [91, 91, 92, 96], "900 K": [89, 89, 89, 94]}, "conductivity_over_relaxation_time_by_axis_1e18_per_ohm_m_s": {"best conducting": {"300 K": [250, 250, 250, 250], "600 K": [240, 240, 240, 250], "900 K": [230, 230, 230, 240]}, "second": {"300 K": [33, 33, 33, 35], "600 K": [32, 32, 32, 35], "900 K": [32, 32, 32, 35]}, "third": {"300 K": [1.6, 1.6, 1.6, 2.1], "600 K": [1.8, 1.8, 1.8, 2.4], "900 K": [2.0, 2.0, 2.0, 2.6]}}, "undoped_seebeck_coefficient_microvolt_per_K": {"300 K": -5, "600 K": -12, "900 K": -17}, "undoped_seebeck_coefficient_with_scattering_by_density_of_states_microvolt_per_K": {"300 K": -17, "600 K": -23, "900 K": -19}, "undoped_seebeck_coefficient_by_axis_microvolt_per_K": {"best conducting": {"300 K": -5, "600 K": -12, "900 K": -16}, "second": {"300 K": -5, "600 K": -15, "900 K": -19}, "third": {"300 K": 7, "600 K": -12, "900 K": -29}}, "undoped_conductivity_over_relaxation_time_1e18_per_ohm_m_s": {"300 K": 95, "600 K": 91, "900 K": 89}, "undoped_conductivity_over_relaxation_time_by_axis_1e18_per_ohm_m_s": {"best conducting": {"300 K": 250, "600 K": 240, "900 K": 230}, "second": {"300 K": 33, "600 K": 32, "900 K": 32}, "third": {"300 K": 1.6, "600 K": 1.8, "900 K": 2.0}}, "undoped_carriers_of_each_sign_per_cm3": {"300 K": 1.1e+21, "600 K": 1.1e+21, "900 K": 1.1e+21}, "fermi_level_above_the_conduction_band_bottom_eV": {"300 K": [0.2, 0.2, 0.21, 0.33], "600 K": [0.21, 0.21, 0.22, 0.33], "900 K": [0.21, 0.21, 0.22, 0.33]}, "conductivity_mass_in_electron_masses": {"300 K": [0.76, 0.77, 0.78, 0.87], "600 K": [0.78, 0.78, 0.79, 0.89], "900 K": [0.82, 0.82, 0.83, 0.92]}, "seebeck_mass_in_electron_masses": {"300 K": [0.83, 0.83, 0.8, 0.7], "600 K": [0.93, 0.93, 0.9, 0.72], "900 K": [0.92, 0.92, 0.9, 0.75]}, "highest_power_factor_over_relaxation_time_1e10_W_per_m_K2_s": {"300 K": 0.19, "600 K": 1.4, "900 K": 2.4}, "doping_at_that_power_factor_per_cm3": {"300 K": 1e+17, "600 K": 1e+17, "900 K": 1e+17}, "seebeck_coefficient_at_that_power_factor_microvolt_per_K": {"300 K": -5, "600 K": -12, "900 K": -17}, "overlap_of_these_bands_eV": 0.67}, "ground_state": {"method": "r²SCAN+rVV10", "program": "dft", "energy_above_hull_meV_per_atom": 30, "magnetic_order": "none"}, "notes_on_the_results": {"notes": ["The undoped crystal's own electrons and holes change the coefficient by 10 μV/K or more up to 10²¹ per cm³ at 300 K, up to 10²¹ at 600 K and up to 10²¹ at 900 K, and the second set's often at heavier doping and lower temperature too. Those values hang on the overlap, and on giving electrons and holes the same relaxation time. r²SCAN can close a real gap. HSE06 gives these bands no gap.", "The bands have an overlap of 0.67 eV, against an overlap of 0.70 eV without spin–orbit coupling. A narrow gap or an overlap can change much with the method, and these results with it.", "Within 0.3 eV of their bottom, the conduction bands have minima at a point near k = (0.01, 0.47, 0.49) (2 valleys) and at a point near k = (0.5, 0, −0.25) (2 valleys, 0.22 eV higher). Here k is in the reciprocal axes of the conventional cell. Valleys with a barrier of under 15 meV between them count as one. Where two bands cross, the interpolation can make the crossing look like a valley.", "The sums count the calculated bands' states within 1.2 eV of the band edges, with BoltzTraP2's limit on the Fermi function's argument (fd._FD_XMAX) set to 60. For the second set, our script finds the mean squared velocity at each energy in bins of 0.005 meV, on up to eight randomly shifted k-meshes.", "BoltzTraP2 interpolated the bands from 1,212 k-points that symmetry leaves distinct, and misses further points in and around the overlap by about 3 meV. The crystal's lattice planes lie up to 8.8 Å apart, so each k-point near a band edge was put on a line of 12 across the zone, at right angles to those planes. As a check, the sums were repeated with lines of half as many, and with a Fourier series that is smoother from one line to the next, and on a coarser mesh of the interpolated bands, each time with other random shifts. That changes the given tables of Seebeck coefficients and conductivities by 3% or less, with a coefficient's size taken as at least 86 μV/K and at most 500.", "If the real crystal has a gap, even HSE06 may leave it too narrow or closed, since the structure was relaxed without one, which can move the bonds that set it.", "The undoped values hang on the overlap, and the coefficient above all on the assumption that electrons and holes have the same relaxation time.", "The values without an axis are for grains of all orientations side by side. In so low a symmetry the axes are the conductivity's principal ones, which are found anew at each doping and temperature. It can conduct under 5% as well along the third as it does at best, so the coefficient there is of little use, and a few carriers of the other sign can set it.", "The highest power factor is sought among the dopings of 10¹⁷ to 10²¹ per cm³ that give the coefficient the carriers' own sign, and leave the Fermi level within 0.5 eV of the overlap. At 300, 600 and 900 K it is still rising at one of those limits. At 300, 600 and 900 K its coefficient is under 100 μV/K in size, so the carriers' own conduction of heat would leave a poor thermoelectric."]}, "run_times": {"this_property": ["r²SCAN single point (9 atoms, 54 k-points): 13 s on 4 vCPUs (Intel Xeon).", "r²SCAN single point (9 atoms, 480 k-points): 11 s on 16 vCPUs (AMD EPYC).", "r²SCAN single point with band energies, 3 runs (9 atoms, 288 k-points): from 7 s (bands at 83 k-points) to 24 s (bands at 1,216 k-points) on 16 vCPUs (AMD EPYC), summing to 43 s.", "r²SCAN single point with band energies (9 atoms, 288 k-points, bands at 30 k-points): 29 s on 4 vCPUs (Intel Xeon).", "r²SCAN+SOC single point with band energies, 4 runs (9 atoms, 400 k-points): from 21 s (bands at 5 k-points) to 64 s (bands at 289 k-points) on 16 vCPUs (AMD EPYC), summing to 2.8 min.", "r²SCAN+SOC single point with band energies, 3 runs (9 atoms, 400 k-points): from 86 s to 3.7 min (both of those: bands at 212 k-points) on 16 vCPUs (Intel Xeon), summing to 7.0 min.", "BoltzTraP2, band interpolation and Boltzmann transport, 4 runs (9 atoms, 9 bands): from 33 s to 96 s (both of those: 1,212 irreducible k-points) on 4 vCPUs (AMD EPYC), summing to 4.5 min.", "BoltzTraP2, band interpolation and search for valleys (9 atoms, 9 bands, 581 irreducible k-points): 25 s on 4 vCPUs (Intel Xeon).", "Together these used 3.2 vCPU-hours."]}}